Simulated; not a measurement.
{"formula": "BaWO4", "space_group": "I4_1/a", "property": "point defect", "of": {"defect": "Nb on W's site"}, "method": {"name": "HSE06 supercell at one k-point, with the atoms held where r²SCAN left them after a search in PBEsol, and corrected for its size", "program": "VASP 6.6.1, with our DFT code for the band gap and the permittivities, and pydefect 0.10.1 for the correction", "known_error": "Only two deep acceptors' levels were checked, which were 0.06 and 0.13 eV deeper than measured; it binds localised holes less deeply than our study in r²SCAN, by up to 2 eV in the widest gaps."}, "notes": ["Charges from +3 to −1 were calculated, in a supercell of 60 atoms whose images lie 10.9 Å apart. There, at one mean-value k-point, away from Γ, VASP relaxed 17 defect structures with PBEsol, and then, with r²SCAN, the best at each charge that the defect held. A relaxation stops, often at its first step in the second functional, once it is predicted to gain under 4 meV more in the first or 8 meV in the second, and that gain is counted. One that runs out of steps may have up to 50 meV left. The size correction (after Kumagai and Oba) uses a static permittivity of 7.6 to 9.2 by axis.", "Where Nb has a partly filled d or f shell, its levels are less sure, since its structures and spins are r²SCAN's, and a hybrid too can misplace such a shell.", "This Nb has no valence electron left to give once the defect's charge is −1, so at +1 the further holes are on the host's atoms, some of which may have formed a new bond. Only the nearest neighbours are listed, so longer bonds may be left out.", "In such a compound of W, HSE06's gap may be too wide as well as too narrow, and the levels' depths err with it.", "The remaining notes are on the crystal's structure and ground state.", "In a wide-gap oxide of Ti, V, Nb, Ta, Mo or W, the gap in r²SCAN is typically 0 to 15% below the measured edge of absorption, by our tests."], "caution": "Some of these results are doubtful; see the notes after them.", "values": {"host_band_gap_eV": 6.32, "stable_charges": [1, -1], "further_charges_may_be_stable": true, "transition_levels": [{"charges": "+1/-1", "above_valence_band_eV": 1.73, "below_conduction_band_eV": 4.59}]}, "structure": {"origin_choice": 2, "cell": {"a": 5.644, "c": 12.683}, "sites": [["Ba", "4a", 0, 0.25, 0.125], ["W", "4b", 0, 0.25, 0.625], ["O", "16f", 0.125, 0.0197, 0.7036]], "relaxed_in": "r²SCAN", "starting_structure": "a calculated one from the Materials Project"}, "ground_state": {"method": "r²SCAN", "program": "our DFT code", "energy_above_hull_meV_per_atom": 0, "magnetic_order": "none"}, "notes_on_the_results": {"notes": ["VASP then ran HSE06 on five of the defect's structures and on the perfect cell, with the atoms held. Those are the states that were stable in r²SCAN or might become so, and the hybrid hasn't tested any other charge. The valence-band top is the perfect cell's highest level, moved by r²SCAN's step from its k-point to the true top, and the gap of 6.3 eV is HSE06's by our DFT code. These values leave out spin–orbit coupling, which narrows the ground state's gap by 0.05 eV.", "A charge of +2 isn't counted, since in r²SCAN the last carrier at +2 lies on the host, and is repelled by the defect.", "As the Fermi level rises through the gap, the defect's charge seems to go from +2 to +1, then −1. (+2/+1) isn't settled, and came out 0.62 eV above the valence-band top and 5.69 eV below the conduction-band bottom. (+1/−1) lies 1.73 eV above the valence-band top and 4.59 eV below the conduction-band bottom. It takes more than one electron at once (negative U), and there the charge 0 lies 0.28 eV higher.", "Counting from the valence-band top, the study from r²SCAN's energies, in the same gap, has (+2/+1) at 0.70 eV; (+1/0) unsettled at 1.29 eV; (0/−1) at 1.88 eV. That study's energy at a charge of 0 isn't plain r²SCAN's, whose self-interaction tends to spread a carrier. The trapped hole's energy is taken from its orbital, as calculated in the same structure without that carrier. Not all of that study's levels are settled.", "At a charge of −1, it has 4 O at 1.87 Å, where W had 4 O at 1.78 Å. At a charge of +1, it has 5 O at 1.81 to 2.08 Å, where W had 4 O at 1.78 Å, and lies 0.7 Å off the site, and one O atom has moved 1.5 Å off its site. At a charge of +2, with one unpaired electron and 88% of the atoms' spin on two O, it has 5 O at 1.78 to 2.14 Å, where W had 4 O at 1.78 Å, and lies 0.8 Å off the site, and one O atom has moved 1.6 Å off its site.", "At a charge of +2, HSE06 leaves a force of 1.9 eV/Å, net of any in the perfect cell, on an atom, so that state might gain up to some tenths of an eV by relaxing. With self-interaction taken out, the study in r²SCAN traps a hole 1.88 eV from the valence-band top, at a charge of 0. Methods can differ by half an eV or more on such a carrier, even on one structure.", "The remaining notes are on the crystal's structure and ground state.", "The crystal's relaxation began in space group C2/c with 12 atoms in the primitive cell, and ended within 0.03 Å of the higher symmetry of space group I4_1/a."]}, "run_times": {"this_property": ["Our DFT code, r²SCAN single point, 2 runs (12 atoms): 8 s (45 k-points) and 17 s (180 k-points) on 4 vCPUs (AMD EPYC).", "Our DFT code, HSE06 single point with band energies (12 atoms, 32 k-points, bands at 6 k-points): 72 s on 16 vCPUs (AMD EPYC).", "Our DFT code, r²SCAN single point with band energies (12 atoms, 112 k-points, bands at 4 k-points): 10 s on 4 vCPUs (AMD EPYC).", "Our DFT code, r²SCAN DFPT Γ-point phonons, permittivity and Born charges with their ground state (12 atoms, 45 k-points, further k-points of its own for the field's response): 12 s on 16 vCPUs (AMD EPYC).", "pydefect, finite-size charge corrections, 26 runs: 2 to 3 s each on 4 vCPUs (AMD EPYC), summing to 63 s.", "Its runs, timed or not, include those on the perfect crystal, and the semilocal search for the defect's structures."]}}